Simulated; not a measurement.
{"formula": "ErCo4B4", "space_group": "P4_2/nmc", "property": "orbital make-up of the electronic states", "method": {"name": "r²SCAN, with Löwdin's projections of the states", "program": "our DFT code", "known_error": "In our tests on 61 crystals, our DFT code and VASP agreed within 0.05 eV on a centre and 1 point on a share nine times in ten, but another choice of orbitals often changes a share by 10 to 60% of itself, and typically moves a centre by 0.1 eV, or by 0.3 for an early metal's d and 0.7 for a metal's p."}, "notes": ["Our DFT code projects the states on free atoms' orbitals, made orthogonal by Löwdin's method, and our own script averages over energy, so counts and shares are approximate.", "A shell's centre is the mean energy of the middle 80% of its filled states, over all its element's atoms, and its marks are the means around their 10% and 90% points. Its count includes its share of the bonds, so a formally empty shell has one too.", "Energies are from the Fermi level, and states are counted down to −12 eV, or −17 for Er 5d and B 2p. A shell may have gaps between its marks, so its centre is a mean and needn't be a level. Weight in a distant band can pull a mark far out, and the centre too.", "Densities of states are of both spins, and are converged to about 5%, except beside narrow peaks and in dips. Those at the Fermi level are averaged over about 0.1 eV, so beside a steep edge they take in its tail.", "The rest of the states lies in shells that aren't named, such as most elements' outer s, or in no orbital, as between the atoms. Most metals' empty p shells aren't projected on, so their neighbours' counts and shares take in part of that weight.", "The d shell of Er is wide enough to take in part of the neighbours' states, so its weight in the filled states and at the Fermi level can be too high.", "The remaining notes are on the crystal's structure and ground state.", "Er is calculated as trivalent, with its 4f electrons held in the core, so their moment and levels are left out. Its PAW file is pslibrary's, regenerated with an added f projector that was set by agreement with VASP.", "r²SCAN can give a metal moments that are too large, or that the real one lacks, and can choose the wrong order."], "caution": "The crystal's structure or ground state is in some doubt; see the notes after the results.", "values": {"filled_shells": {"Er 5d": {"electrons_per_atom": 2.2, "centre_eV": -3.9, "lower_mark_eV": -9.4, "upper_mark_eV": -0.7}, "Co 3d": {"electrons_per_atom": 7.8, "centre_eV": -2.47, "lower_mark_eV": -5.0, "upper_mark_eV": -0.9}, "B 2p": {"electrons_per_atom": 2.6, "centre_eV": -4.63, "lower_mark_eV": -8.2, "upper_mark_eV": -1.7}}, "states_at_the_fermi_level_per_eV_per_atom": 0.34, "mean_states_per_eV_per_atom_in_ranges_from_the_fermi_level": {"−1.5 to 0 eV": 0.79, "−0.3 to 0 eV": 0.42, "0 to 0.3 eV": 0.38, "0 to 1.5 eV": 0.48}, "shares_at_the_fermi_level_percent": {"Co 3d": 66, "B 2p": 20, "Er 5d": 8, "the rest": 5}, "states_at_the_fermi_level_per_eV_per_atom_of_its_element": {"Er 5d": 0.26, "Co 3d": 0.51, "B 2p": 0.16}}, "structure": {"origin_choice": 2, "cell": {"a": 4.975, "c": 6.894}, "sites": [["Er", "2a", 0.75, 0.25, 0.75], ["Co", "8g", 0.25, 0.5043, 0.615], ["B", "8g", 0.25, 0.0742, 0.9098]], "relaxed_in": "r²SCAN", "starting_structure": "a calculated one from the Materials Project"}, "ground_state": {"method": "r²SCAN", "program": "our DFT code", "energy_above_hull_meV_per_atom": 0, "magnetic_order_without_4f_moments": "antiferromagnetic", "kind_of_order_is_decided_in_this_method": false}, "notes_on_the_results": {"notes": ["Within 1.5 eV of the Fermi level the density of states, per eV and atom and averaged over about 0.1 eV, is highest (1.31) at −1.15 eV. It stays above half of that from −2.93 to −0.83 eV, which reaches beyond those 1.5 eV. Within 1.5 eV of the Fermi level it is lowest (0.29) at the upper end of that range.", "The remaining notes are on the crystal's structure and ground state.", "The magnetic order is undecided, since the lowest states are too close to rank with confidence.", "In its magnetic order, a distortion shifts atoms by up to 0.01 Å, which is averaged out in the structure that is given."]}, "run_times": {"this_property": ["Our DFT code, r²SCAN single point with density of states (36 atoms, 6×6×6 k-mesh, 11×11×11 k-mesh for the density of states, spin-polarised): 3.0 min on 16 vCPUs (AMD EPYC)."]}}